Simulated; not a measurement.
{"formula": "RbAmSe4", "space_group": "P4/nbm", "property": "electric field gradients and quadrupole couplings", "method": {"name": "r²SCAN+rVV10", "program": "dft", "known_error": "In our tests on 74 crystals, none a known magnet or with a U, 83 quadrupole couplings lay typically 10% from the measured ones, but small ones can be far off, and in four salts with nearly degenerate d orbitals Fe's Mössbauer splittings were mostly 1.6 to 3 times too large."}, "notes": ["The gradients are for atoms at rest. Vzz is the tensor's principal value of largest size. A coupling is the size of eQVzz/h, for the isotope's tabulated quadrupole moment Q (Stone, IAEA, INDC(NDS)-0833, 2021).", "Spin–orbit coupling is left out, which can move the gradients at and beside Am. In our tests it moved some heavy elements' by next to nothing, and Bi's in Bi₂Se₃ by over half.", "The gradients are those of the magnetic state, whose order, uneven filling of the orbitals or slight distortion can give a site a gradient or an asymmetry that the structure's symmetry forbids. Where it makes a site's atoms differ, the largest is given. An NQR line leaves out the hyperfine field of that order, which would split it.", "The remaining notes are on the crystal's structure and ground state.", "Nearly all the compounds of Am from which the hull is built are copies of like elements' compounds, so a missing competing phase is likelier than usual.", "A partly filled 5f shell has several states in r²SCAN, and a calculation can end in one that is up to 0.1 eV per atom above the lowest, with another gap and another ranking of the magnetic orders. In our tests against measurement, r²SCAN bound trivalent americium too weakly, by about 0.8 eV for each Am atom, and tetravalent by 0.4. So it can make americium divalent where it really isn't.", "The ground state's moments on americium are the spins alone, without the orbital moments that spin–orbit coupling brings. In trivalent americium, the usual kind, the orbital moment cancels the spin, so americium may really have no moment.", "r²SCAN puts the filled 5f levels of americium too high and the empty ones too low, which can close a gap, and then makes its magnetic order unreliable.", "r²SCAN+rVV10 can give a metal moments that are too large, or that the real one lacks, and can choose the wrong order."], "caution": "Some of these results are doubtful; see the notes after them.", "structure": {"origin_choice": 2, "cell": {"a": 6.275, "c": 8.662}, "sites": [["Rb", "2a", 0.25, 0.25, 0], ["Am", "2b", 0.25, 0.25, 0.5], ["Se", "8m", 0.1154, 0.8846, 0.293]], "relaxed_in": "r²SCAN+rVV10", "starting_structure": "a guess, made by putting other elements into another crystal's structure, with its cell estimated from like compounds, by learned potentials and a fit to DFT's volumes"}, "values": {"sites": {"Rb": {"Vzz_1e21_V_per_m2": -3.74, "asymmetry": 0.0, "Vzz_axis": "along c", "isotope": "87Rb", "quadrupole_coupling_size_MHz": 12.1, "highest_NQR_line_MHz": 6.04}, "Am": {"Vzz_1e21_V_per_m2": null}, "Se": {"Vzz_1e21_V_per_m2": 51.4, "asymmetry": 0.29}}}, "ground_state": {"method": "r²SCAN+rVV10", "program": "dft", "energy_above_hull_meV_per_atom": 0, "magnetic_order": "ferromagnetic", "kind_of_order_is_decided_in_this_method": false}, "notes_on_the_results": {"notes": ["In 10²¹ V/m², Vzz comes out as +1.59 (asymmetry 0.00) at Am. That isn't given as a value, since the f shell may be partly filled, and this calculation can't be relied on for which of its orbitals are filled.", "At Se, a coarser mesh of k-points may change the gradient by up to a quarter, or by 0.04 × 10²¹ V/m² where it is small.", "The remaining notes are on the crystal's structure and ground state.", "The magnetic order is undecided, since the lowest states are too close to rank with confidence.", "Spin–orbit coupling takes the ground state's density of states at the Fermi level from 0.35 to 0.58 per eV per atom. So large a change may come from a sharp peak, and is then unreliable."]}, "run_times": {"this_property": ["r²SCAN+rVV10 single point with electric field gradients, 2 runs (12 atoms, spin-polarised): 20 s (256 k-points) and 30 s (500 k-points) on 16 vCPUs (AMD EPYC)."]}}